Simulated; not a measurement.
{"formula": "YCu3S3", "space_group": "R-3", "property": "electronic permittivity and Born charges", "method": {"name": "HSE06 perturbation theory, with the ions held, on the structure from r²SCAN", "program": "dft", "known_error": "In our tests of HSE06 on 19 crystals without moments, the electronic permittivity was typically 2% from the measured one, and at worst 35% too low."}, "notes": ["Those differ slightly, which adds to the error of any difference between the runs, and can by itself fail a check.", "The indices and the reflectance, at normal incidence, hold well below the gap and above the vibrations, and the polarisability is by Clausius and Mossotti's relation. A single permittivity is a mean over directions, and the single index and the reflectance follow from the mean electronic permittivity. The principal indices are listed lowest first, and the birefringence is their spread.", "Tensors have x along a and y in the plane of a and b, and a Born tensor is that of the atom at its site's listed position, with a row for each direction of the field.", "The structure's stability wasn't tested in HSE06.", "The remaining notes are on the crystal's structure and ground state.", "r²SCAN puts Cu's and Ag's filled d levels too high, so such a compound's gap is typically 0.6 to 1.1 eV too narrow, and can close."], "structure": {"cell": {"a": 6.658, "c": 19.115}, "sites": [["Y", "6c", 0, 0, 0.1665], ["Cu", "18f", 0.0001, 0.3389, 0.6237], ["S", "18f", -0.0002, 0.334, 0.0824]], "relaxed_in": "r²SCAN", "starting_structure": "a calculated one from the Materials Project"}, "values": {"electronic_permittivity": 7.46, "refractive_index": 2.73, "principal_refractive_indices": [2.682, 2.682, 2.829], "birefringence": 0.148, "reflectance_below_the_gap": 0.215, "electronic_polarisability_Å3_per_formula_unit": 19.9, "electronic_permittivity_tensor": [[7.19, 0, 0], [0, 7.19, 0], [0, 0, 8.0]], "born_charges_e": [{"site": "Y", "mean": 4.33, "tensor": [[3.93, 0, 0], [0, 3.93, 0], [0, 0, 5.13]]}, {"site": "Cu", "mean": 0.75, "tensor": [[0.83, 0.06, -0.01], [0.04, 0.74, 0.09], [-0.06, 0.16, 0.69]]}, {"site": "S", "mean": -2.2, "tensor": [[-2.28, 0.39, 0.25], [0.4, -1.91, 0.45], [0.33, 0.59, -2.4]]}]}, "ground_state": {"method": "r²SCAN", "program": "dft", "energy_above_hull_meV_per_atom": 0, "magnetic_order": "none"}, "notes_on_the_results": {"notes": ["The field's first k-mesh was too coarse, so HSE06's response is from a finer one.", "The remaining notes are on the crystal's structure and ground state.", "An estimate puts this formula's other structure higher. It rests on a stored DFT result in the DFT code's r²SCAN+rVV10, shifted by a fit to the scale of the DFT code's r²SCAN. Only the shift depends on a structure that a learned potential relaxed."]}, "run_times": {"this_property": ["HSE06 single point (14 atoms, 25 k-points): 14 s on 16 vCPUs (AMD EPYC).", "HSE06 DFPT permittivity and Born charges with their ground state (14 atoms, 25 k-points): 11 min on 16 vCPUs (AMD EPYC).", "r²SCAN DFPT permittivity and Born charges with their ground state (14 atoms, 25 k-points): 53 s on 16 vCPUs (AMD EPYC).", "r²SCAN DFPT permittivity and Born charges with their ground state (14 atoms, 4×4×4 k-mesh, further k-points of its own for the field's response): 2.2 min on 4 vCPUs (AMD EPYC).", "HSE06 DFPT permittivity and Born charges with their ground state (14 atoms, 81 k-points, further k-points of its own for the field's response): 92 s on 32 vCPUs (AMD EPYC).", "Together these used 4.2 vCPU-hours."]}}